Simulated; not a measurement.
{"formula": "Ti6Nb2Al", "space_group": "C2/m", "property": "magnetic ground state among collinear orders", "method": {"name": "r²SCAN", "program": "dft", "known_error": "On metals with no moment on V to Ni or in an f shell in our tests, it told rightly whether a magnet has a net moment or is an antiferromagnet in 4 of 7, gave moments to 7 of 18 that have no magnetic order, and made weak magnets' moments several times too large. Its competing phases and elements may have used any of our builds. Put on one zero, their energies agreed within 0.13 meV per atom in nine of ten, but about one magnetic run in fifty ended in another state."}, "values": {"magnetic_order": "none", "kind_of_order_is_decided_in_this_method": true, "net_moment_μB_per_formula_unit": 0.0}, "structure": {"cell": {"a": 12.451, "b": 3.855, "c": 6.814, "beta": 108.96}, "sites": [["Ti", "4i", 0.1071, 0, 0.6707], ["Ti", "4i", 0.2233, 0, 0.3248], ["Ti", "4i", 0.3352, 0, 0.0007], ["Nb", "4i", 0.4414, 0, 0.672], ["Al", "2a", 0, 0, 0]], "relaxed_in": "r²SCAN", "starting_structure": "a calculated one from the Alexandria database"}, "ground_state": {"method": "r²SCAN", "program": "dft", "energy_above_hull_meV_per_atom": 75}, "notes_on_the_results": {"notes": ["No lower state came from starting with parallel or opposed spins."]}}